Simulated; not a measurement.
{"formula": "UPd2Ga", "space_group": "Pnma", "property": "surface energy and work function", "of": {"face": "(0 1 0)", "termination": "Pd, with UGa at 1.40 Å beneath it as cut"}, "method": {"name": "r²SCAN on a slab", "program": "dft"}, "notes": ["The cut breaks 18.8 U–Pd (3.03 to 3.09 Å), 14.1 Pd–Pd (2.94 to 3.12 Å) and 9.4 Pd–Ga (2.57 Å) bonds per nm², for the two new faces together.", "The slab is bare and stoichiometric. A learned potential (PET-OMat) chose its cut and starting positions, from which r²SCAN relaxed it, with its middle held.", "The values leave out spin–orbit coupling.", "The remaining notes are on the crystal's structure and ground state.", "A partly filled 5f shell has several states in r²SCAN, and a calculation can end in one that is up to 0.1 eV per atom above the lowest, with another gap and another ranking of the magnetic orders. In our tests, r²SCAN's volumes for metals with moments on uranium ran from 4% too small to 7% too large.", "DFT can miss strong correlation in the 5f bands of uranium, so the real states at the Fermi level may be quite different.", "r²SCAN can give a metal moments that are too large, or that the real one lacks, and can choose the wrong order."], "caution": "Some of these results are doubtful; see the notes after them.", "values": {"surface_energy_J_per_m2": null, "work_function_eV": null}, "structure": {"cell": {"a": 7.459, "b": 7.079, "c": 5.701}, "sites": [["U", "4c", 0.0332, 0.25, 0.1493], ["Pd", "8d", 0.1817, 0.052, 0.5794], ["Ga", "4c", 0.3833, 0.25, 0.8443]], "relaxed_in": "r²SCAN", "starting_structure": "a calculated one from the Materials Project", "slab": {"atoms": 64, "thickness_A": 14.2, "surface_cell": {"a": 7.46, "b": 11.4, "gamma": 90.0}}}, "ground_state": {"method": "r²SCAN", "program": "dft", "energy_above_hull_meV_per_atom": 2, "magnetic_order": "antiferromagnetic"}, "notes_on_the_results": {"notes": ["The slab, or the cell that it's set against, may not have kept the crystal's state of spins and orbitals. So its figures are unreliable, and none is given as a value.", "The remaining notes are on the crystal's structure and ground state.", "The ground state's moments on uranium are the spins alone, without the orbital moments that spin–orbit coupling brings. The real moments on uranium, and their order, may be quite different, and in many such metals they vanish.", "In its magnetic order, a distortion shifts atoms by up to 0.02 Å, which is averaged out in the structure that is given.", "Spin–orbit coupling takes the ground state's density of states at the Fermi level from 0.56 to 0.72 per eV per atom. So large a change may come from a sharp peak, and is then unreliable."], "on_the_method": {"known_error": "None applies, since it gives no value."}}, "run_times": {"this_property": ["The learned potential PET-OMat, first guess at the structure, which DFT may not use (32 atoms): 7 s on 4 vCPUs (AMD EPYC).", "The learned potential PET-OMat, screening and relaxations of candidate slabs, 4 runs (at most 96 atoms): from 63 s (1 face) to 3.5 min (8 faces) on 16 vCPUs, summing to 7.3 min.", "r²SCAN relaxation in a fixed cell, 2 runs (96 atoms, 16 k-points, spin-polarised, cell with vacuum): 19 min (7 steps) and 23 min (8 steps) on 32 vCPUs (Intel Xeon).", "r²SCAN relaxation in a fixed cell, 2 runs (64 atoms, spin-polarised, cell with vacuum): 7.1 min (16 k-points, 5 steps) and 19 min (20 k-points, 6 steps) on 16 vCPUs (Intel Xeon).", "r²SCAN single point, 7 runs (spin-polarised): from 4.5 min (32 atoms, 324 k-points) to 22 min (96 atoms, 25 k-points, cell with vacuum) on 16 vCPUs, summing to 81 min.", "Together these used 53 vCPU-hours.", "These runs were for 4 cuts of its faces together."]}}